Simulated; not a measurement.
{"formula": "V3SeI7", "space_group": "P1", "property": "refractive index and optical absorption", "method": {"name": "r²SCAN+U+rVV10 by independent particles, moved to HSE06's gap, without excitons, local fields, phonons or spin–orbit coupling", "program": "dft", "known_error": "In our test on PbTe, whose gap spin–orbit coupling nearly closes, this method falsely made it a solar cell of 28% efficiency."}, "notes": ["Spin–orbit coupling, which is left out, may change the gap and this spectrum.", "HSE06 can hold up moments and open a false gap in a compound that is really a metal, as many with one d electron or a mixed valence are.", "The onsets share the error of HSE06's gap. In our tests on 44 magnetic insulators of 3d metals, HSE06 missed the measured gap, mostly an edge of absorption, by 0.7 eV on average, and was usually too wide.", "Coordinates of k are in the reciprocal axes of the conventional cell.", "The remaining notes are on the crystal's structure and ground state.", "In our tests on five chlorides and bromides, the gap in r²SCAN with a U was up to 1.5 eV too narrow.", "With spin–orbit coupling a gap in r²SCAN+U+rVV10 is usually too narrow, so it needn't be nearer the real one than the gap without.", "r²SCAN+U+rVV10 can choose the wrong magnetic order, or give one to a crystal that really has none.", "With a U, an order of the d orbitals can distort a crystal far more than it really does."], "caution": "Some of these results are doubtful; see the notes after them.", "structure": {"cell": {"a": 6.594, "b": 7.835, "c": 7.887, "alpha": 60.44, "beta": 89.31, "gamma": 89.41}, "sites": [["V", "1a", 0, 0, 0], ["V", "1a", 0.0056, 0.4836, 0.5144], ["V", "1a", 0.0139, 0.4768, 0.9932], ["Se", "1a", 0.2062, 0.3265, 0.8336], ["I", "1a", 0.2371, 0.8218, 0.3329], ["I", "1a", 0.2397, 0.8216, 0.8426], ["I", "1a", 0.2432, 0.3218, 0.3387], ["I", "1a", 0.7523, 0.1589, 0.1676], ["I", "1a", 0.7555, 0.6511, 0.6709], ["I", "1a", 0.7572, 0.1573, 0.6762], ["I", "1a", 0.76, 0.6537, 0.1702]], "relaxed_in": "r²SCAN+U+rVV10 (U = 1 eV on V)", "starting_structure": "a calculated one, made by putting other elements into a structure from the Materials Project or the Crystallography Open Database and relaxing it with the learned potential PET-OMat"}, "values": {"refractive_index_at_long_wavelengths": 2.65, "electronic_permittivity": 7.02, "refractive_index_at_589_nm": 2.41, "refractive_index_at_589_nm_by_polarisation": {"at 43° from a": 2.18, "at 42° from b": 2.49, "at 49° from c": 2.56}, "birefringence_at_long_wavelengths": 0.381, "birefringence_at_589_nm": 0.379, "abbe_number": null, "onset_of_direct_absorption_at_1_per_μm_eV": 1.45, "onset_above_band_gap_eV": 0.11, "onset_of_direct_absorption_at_10_per_μm_eV": 1.63, "direct_absorption_at_589_nm_per_μm": 12, "efficiency_of_an_ideal_solar_cell_0.5_μm_thick_by_direct_absorption_percent": 29.6}, "ground_state": {"method": "r²SCAN+U+rVV10", "program": "dft", "energy_above_hull_meV_per_atom": 56, "magnetic_order": "ferromagnetic", "kind_of_order_is_decided_in_this_method": false}, "notes_on_the_results": {"notes": ["Spin–orbit coupling takes much of r²SCAN+U+rVV10's gap, so this spectrum, which lacks it, may be far from the real one.", "Every transition is moved up by 0.81 eV, which makes the least direct gap 1.45 eV, as in HSE06. The band gap in HSE06 is 1.35 eV, and without phonons nothing is absorbed between the two.", "The transition across r²SCAN+U+rVV10's least direct gap, at a point near k = (0.43, 0.05, −0.17), is weak: its Kane energy 2|p|²/m is 0.02 eV, as a mean over polarisations. The first transition at that point whose mean Kane energy is 1 eV or more lies 2.65 eV higher.", "The polarisations' onsets lie close together: their spread, from where one reaches 1 per μm to where all do, is 0.06 eV.", "Up to 8 eV, the mean ε₂, smoothed by 0.1 eV, has peaks of 5.2 at 1.8 eV, 5.2 at 3.7 eV and 6.0 at 4.8 eV.", "Light of 589 nm lies above the direct gap, so the index there is the real part of a complex one, which we haven't tested and which can change fast with the wavelength. The mean index rises by 0.0002 from 656 to 486 nm, for an Abbe number of 6395.0, which doesn't count, since the crystal absorbs at or near those wavelengths.", "Sunlight (AM1.5G) offers 34.8 mA/cm² above the band gap of 1.35 eV, of which a film 500 nm thick on a mirror, with no reflection at its front, absorbs 30.7 by direct transitions. With only the radiative loss of a perfect absorber with that gap, a film's efficiency would be 29.6%. That is as uncertain as the absorption near the edge.", "The shift exceeds the gap that it corrects, so the strength of the absorption near the edge is uncertain. Where that absorption is strong, the index is uncertain too, even at long wavelengths. In a magnet one shift for all transitions is crude, and those within an ion's own shell, which colour many such crystals, are missing. Local fields would lower the index and the absorption most for light polarised perpendicular to its layers. In our tests on four layered semiconductors, that index less the one within the layers was 0.2 to 0.6 too high, so a large birefringence may be half the real one, and a small one many times too small or of the wrong sign. If p, d or f levels of I form a band edge, spin–orbit coupling mixes them, which can brighten a weak or forbidden transition, though not one that parity forbids.", "The remaining notes are on the crystal's structure and ground state.", "The crystal's relaxation began in space group P3m1 with 11 atoms in the primitive cell, and didn't keep that symmetry.", "Relaxing the crystal in its magnetic order failed or led to another order, so its structure is not its own minimum."]}, "run_times": {"this_property": ["HSE06 single point with band energies (11 atoms, 24 k-points, bands at 11 k-points, spin-polarised): 3.6 min on 16 vCPUs (Intel Xeon).", "r²SCAN+U+rVV10 single point with independent-particle optics (11 atoms, 120 k-points, 60-point k-mesh for the optics, 167 bands, k·p interpolation between the k-points, spin-polarised): 4.3 min on 16 vCPUs (Intel Xeon).", "r²SCAN+U+rVV10 single point with independent-particle optics (11 atoms, 120 k-points, 1 k-point for the optics, 34 empty bands, spin-polarised): 8.2 min on 16 vCPUs (Intel Xeon).", "Together these used 4.3 vCPU-hours."]}}